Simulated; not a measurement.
{"formula": "CaMgIrGe2", "space_group": "I-4m2", "property": "optical response and colour of a metal", "method": {"name": "r²SCAN", "program": "dft", "known_error": "In our tests on 21 metals, its reflectance near 633 nm missed the measured one by 4 percentage points in the median, but by 19 to 28 in copper, TiN and AuAl₂, and in an earlier test by 38 in VN."}, "notes": ["The spectrum is that of independent particles, without local fields or spin–orbit coupling. The free electrons' damping isn't calculated, but taken as 0.1 eV. The transitions between bands are smeared by 0.1 eV, and their lifetimes, which would smooth peaks and dips, are left out.", "A reflectance is a flat surface's at normal incidence, and the colour is that of its mirror reflection in daylight. They and ε are means over polarisations. The film is free-standing and has that mean ε, and the sunlight is AM1.5G. The sphere is far smaller than the wavelength, and a value for a range is a mean over photon energy. The dip is the lowest clear local minimum from 390 to 750 nm, and its place is only rough.", "The lowest plasmon is taken as the first energy at which ε₁ rises through zero with an ε₂ under 2, or under 5 if that zero is sharp. The strongest peak of energy loss can lie far higher. Over 8 eV ε₁ often grazes zero, so the plasmon can be many eV wide, and another zero could have counted. Its energy hasn't been tested against measurement."], "values": {"unscreened_plasma_energy_of_free_electrons_eV": 3.79, "least_unscreened_plasma_energy_over_polarisations_eV": 3.27, "polarisation_of_plasmon_and_onset": "across c", "lowest_plasmon_eV": 15.7, "interband_onset_eV": null, "reflectance_percent": {"450 nm": 41, "550 nm": 44, "633 nm": 41, "650 nm": 41}, "permittivity_at_633_nm": {"ε1": 2.8, "ε2": 12}, "dip_in_reflectance": {"wavelength_nm": 660, "reflectance_percent": 40}, "interband_ε2": {"0.5 eV": 59, "0.75 eV": 39, "1 eV": 32, "1.25 eV": 17, "1.5 eV": 14, "2 eV": 12, "3 eV": 12, "5 eV": 8.0}, "colour_CIELAB": {"L*": 72, "a*": -2, "b*": 2, "C*": 3}, "sunlight_absorbed_by_an_opaque_piece_percent": 46, "daylight_through_a_10_nm_film_percent": 34, "width_of_hyperbolic_range_eV": 0.0, "absorption_of_a_small_sphere_in_water_um2_per_um3": {"400 to 700 nm": 19, "700 to 1350 nm": 8.8}, "mean_interband_ε2_from_800_to_2500_nm": 30}, "structure": {"cell": {"a": 4.114, "c": 11.161}, "sites": [["Ca", "2a", 0, 0, 0], ["Mg", "2c", 0, 0.5, 0.25], ["Ir", "2d", 0, 0.5, 0.75], ["Ge", "4e", 0, 0, 0.3868]], "relaxed_in": "r²SCAN", "starting_structure": "a calculated one from the Alexandria database"}, "ground_state": {"method": "r²SCAN", "program": "dft", "energy_above_hull_meV_per_atom": 93, "magnetic_order": "none"}, "notes_on_the_results": {"notes": ["The free electrons' plasma energy is 3.79 eV (4.0 across c and 3.3 along c). The plasmon is given for light polarised across c, where the crystal conducts best. That polarisation's ε₁ first rises through zero at 1.81 eV, but with an ε₂ of 9.1 that is too damped to count as a plasmon. The lowest zero that is sharp, or has little loss, is the plasmon at 15.70 eV.", "Up to 8 eV, the mean ε₂ of the transitions between bands has local peaks of 13 at 2.3 eV and 9.0 at 5.4 eV. For light polarised across c, the ε₂ of the transitions between bands is already over 1 at 0.3 eV, the lowest energy that is looked at, so no onset is given. A clear window, in which it stays under 1 just above the plasmon, is looked for only where the plasmon lies under 5 eV.", "At 633 nm, depending on the polarisation, it reflects 40% across c and 44% along c, a contrast of 4 points.", "Between 0.5 and 5 eV, a small sphere of it in water absorbs with its most prominent peak at 3.64 eV, where its cross-section for each volume is 42 μm² per μm³ and ε is 0.34 + 7.0i for the polarisation that absorbs most. The sphere's plasmon needs ε₁ near −3.5 and a small ε₂.", "From 5.90 eV to 6.79 eV, ε₁ is negative for one polarisation and positive for another, and that is the widest of several such stretches. But to count as hyperbolic it has to be larger in size than ε₂ in both, and no such range is 0.05 eV wide. Within that stretch it comes nearest at 6.08 eV, where ε is 0.76 + 6.0i across c and −2.8 + 9.3i along c."]}, "run_times": {"this_property": ["r²SCAN single point with independent-particle optics (5 atoms, 800 k-points, 400-point k-mesh for the optics, 73 bands, k·p interpolation between the k-points): 51 s on 4 vCPUs (Intel Xeon)."]}}